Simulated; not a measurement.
{"formula": "NaAcMo2O8", "space_group": "I-4", "property": "orbital make-up of the electronic states", "method": {"name": "r²SCAN, with Löwdin's projections of the states", "program": "our DFT code", "known_error": "In our tests on 61 crystals, our DFT code and VASP agreed within 0.05 eV on a centre and 1 point on a share nine times in ten, but another choice of orbitals often changes a share by 10 to 60% of itself, and typically moves a centre by 0.1 eV, or by 0.3 for an early metal's d and 0.7 for a metal's p."}, "notes": ["Our DFT code projects the states on free atoms' orbitals, made orthogonal by Löwdin's method, and our own script averages over energy, so counts and shares are approximate.", "A shell's centre is the mean energy of the middle 80% of its filled states, over all its element's atoms, and its marks are the means around their 10% and 90% points. Its count includes its share of the bonds, so a formally empty shell has one too.", "What a shell has below the lowest energy that is counted, as in the 2s bands of N, O and F, is left out, so its count can be short.", "Energies are from the valence-band top, and states are counted down to −12 eV. A shell may have gaps between its marks, so its centre is a mean and needn't be a level. Weight in a distant band can pull a mark far out, and the centre too.", "The shares of the highest filled and the lowest empty state are means over any states that are degenerate with them. Those within 0.3 eV can differ, since a flatter band nearby can outweigh that state.", "The rest of the states lies in shells that aren't named, such as most elements' outer s, or in no orbital, as between the atoms. Most metals' empty p shells aren't projected on, so their neighbours' counts and shares take in part of that weight.", "The d shell of Ac is wide enough to take in part of the neighbours' states, so its weight in the filled states can be too high.", "The f shell of Ac is empty in the free atom, so its count is mixed in from other states, and its weight in the filled states depends much on the projection.", "The values leave out spin–orbit coupling.", "The remaining notes are on the crystal's structure and ground state.", "In a wide-gap oxide of Ti, V, Nb, Ta, Mo or W, the gap in r²SCAN is typically 0 to 15% below the measured edge of absorption, by our tests."], "values": {"filled_shells": {"Ac 6d": {"electrons_per_atom": 1.0, "centre_eV": -2.72, "lower_mark_eV": -4.2, "upper_mark_eV": -0.8}, "Ac 5f": {"electrons_per_atom": 0.4, "centre_eV": -2.0, "lower_mark_eV": -3.8, "upper_mark_eV": -0.5}, "Mo 4d": {"electrons_per_atom": 3.4, "centre_eV": -3.53, "lower_mark_eV": -4.2, "upper_mark_eV": -2.7}, "O 2p": {"electrons_per_atom": 4.8, "centre_eV": -1.8, "lower_mark_eV": -3.9, "upper_mark_eV": -0.3}}, "shares_within_0.3_eV_of_the_valence_band_top_percent": {"O 2p": 96, "the rest": 2}, "shares_within_0.3_eV_of_the_conduction_band_bottom_percent": {"Mo 4d": 57, "O 2p": 30, "Ac 6d": 6, "Ac 5f": 1, "the rest": 6}, "shares_of_the_highest_filled_state_percent": {"O 2p": 98, "the rest": 2}, "shares_of_the_lowest_empty_state_percent": {"Mo 4d": 58, "O 2p": 24, "Ac 6d": 7, "the rest": 10}}, "structure": {"cell": {"a": 5.433, "c": 11.851}, "sites": [["Na", "2a", 0, 0, 0], ["Ac", "2c", 0, 0.5, 0.25], ["Mo", "2b", 0, 0, 0.5], ["Mo", "2d", 0, 0.5, 0.75], ["O", "8g", 0.1398, 0.2308, 0.416], ["O", "8g", 0.1369, 0.738, 0.8312]], "relaxed_in": "r²SCAN", "starting_structure": "a calculated one from the Alexandria database"}, "ground_state": {"method": "r²SCAN", "program": "our DFT code", "energy_above_hull_meV_per_atom": 0, "magnetic_order": "none"}, "run_times": {"this_property": ["Our DFT code, r²SCAN single point with density of states (12 atoms, 5×5×5 k-mesh, 11×11×11 k-mesh for the density of states): 19 s on 16 vCPUs (AMD EPYC)."]}}